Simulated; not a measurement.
{"subject": "Diffusion of one Pb adatom on bare Ge(100), with buckled dimers (p(2×2))", "series": ["Adatoms on bare Ge(100), with buckled dimers (p(2×2)), in which the adatom changes", "Pb adatoms on bare faces of compounds and semiconductors, in which the substrate changes"], "substrate": "The cell has Ge₅₆H₁₆ and one adatom, in 11.31 × 11.31 Å at 90°, and is 25.2 Å high. The slab was cut from the bulk crystal, with 7 atomic layers and an H-capped back. The lowest 2 layers and their H are held. Its lattice constants are r²SCAN+rVV10's. The p(2×2) buckling stands in for the real face's closely related c(4×2). The clean slab was relaxed in each semilocal method, also from one random shake, after which it distorted by up to 0.13 Å in PBEsol (which lowers the cell by 0.02 eV). Each method keeps its own lowest structure, and the others' began from r²SCAN+rVV10's.", "method": {"r²SCAN+rVV10": "Plane-wave PAW in the DFT code, with a cutoff of 510 eV (the middle of a smooth one), 2 × 2 k-points shifted off Γ, Gaussian smearing of 0.01 eV extrapolated to zero, and a dipole correction. Spin is collinear, with a free moment. Each site and saddle is converged to 0.03 eV/Å on DFT's own forces, and each saddle's DFT curvature along its path is negative or nearly zero, unless a doubt says otherwise. Forces had an SCF tolerance of 1e-6 eV an atom, which is looser than the default. Each energy had the default, and the program's search for lower electronic states.", "rev-vdW-DF2": "Converged in the same way in the same cell, with a cutoff of 510 eV. Its points began at r²SCAN+rVV10's, and it had no search of its own for other sites or paths.", "PBEsol": "Converged in the same way in the same cell, with a cutoff of 510 eV. Its points began at r²SCAN+rVV10's, and it had no search of its own for other sites or paths.", "HSE06+D3(BJ)": "Single points on r²SCAN+rVV10's structures, at 510 eV, with the search for lower electronic states. D3 has its published weights, under which its coefficients can jump along a path, so the barriers are HSE06's without it. Only each route's highest saddle was repeated.", "search": "The learned potential PET-MAD-S v1.6.0, corrected to this case's 733 r²SCAN+rVV10 points, proposed the structures. From 19 unlike places it found 36 sites and traced 161 paths between sites. Exchange with the surface's atoms isn't covered. Every energy here is DFT's, but which sites a saddle joins, and the stability of each point in other directions, rest on that corrected potential. Routes that stop at a minimum beneath the surface weren't sought.", "left_out": "The energies have no zero-point or thermal part, and no spin–orbit coupling. The cell is neutral, and the surface has no defects but those named."}, "known_errors": ["Against 87 measured barriers on flat faces, mostly of metals, r²SCAN+rVV10's median error is 26% (0.08 eV), more often too high than too low, which misses our mark of 20%. Between cases that share an adatom or a substrate and differ by over 0.1 eV, it has the right order in 169 of 186 pairs, with a mean error of 47% of the mean difference. The measurements have errors too, and those of different laboratories sometimes differ severalfold. Only 9 of them aren't on metals (Ge(001), Si(001), TiO2(110), graphene), and there the median error is 31% (0.09 eV), or 26% in PBEsol.", "Against 26 measured adsorption energies of metal atoms, nearly all on metals, r²SCAN+rVV10's median error is 26% (0.53 eV; always guessing the measured median gives 15%), and it binds too strongly in 21. That misses our mark of 10%.", "A harder search from other starts, begun on another potential, was made for 19 random cases of this sort (4 slower ones, on the less symmetric faces above all, had not ended, and may do worse). It changed 1 of 18 barriers by over 0.03 eV (+0.12 eV), and 3 more had a value in only one of the searches. Rearranged structures are only met by chance, and it met one over 0.1 eV below the usual search's lowest in 4 of those cases. In one its lowest site was 0.1 eV (3%) lower.", "Thicker or wider slabs of this sort weren't tried with an adatom."], "meanings": "An adsorption energy is from the clean slab and the free atom, and is negative where the atom binds. A barrier for hopping is the highest saddle on the lowest route that was found from the adatom's lowest site to a copy of it, less that site's energy. A structure counts as rearranged, and not as a site, if an atom of the slab has left its place, or if the adatom lies over 2 Å below where it would touch the slab from above (by covalent radii).", "doubts": ["Some of these results are doubtful; see the notes after them."], "energies_eV": {"adsorption energy": {"r²SCAN+rVV10": -3.009, "rev-vdW-DF2": -2.977, "PBEsol": -3.125, "HSE06+D3(BJ)": -3.094}}, "not_found": ["rev-vdW-DF2 lacks a value where it didn't converge on such a point near the leading method's.", "PBEsol lacks a value where it didn't converge on such a point near the leading method's.", "The barrier for hopping in the easiest direction isn't given in r²SCAN+rVV10 and HSE06, as r²SCAN+rVV10's lowest route runs below the site from which it starts, by 0.37 eV on the corrected potential (though DFT converged no well as deep), so the atom may be trapped on the way. That route's top lies 0.32 and 0.45 eV above the site.", "The barrier for hopping in any other direction isn't given in r²SCAN+rVV10, rev-vdW-DF2, PBEsol and HSE06, as r²SCAN+rVV10's lowest route runs below the site from which it starts, by 0.72 eV on the corrected potential (though DFT converged no well as deep), so the atom may be trapped on the way. That route's top lies 0.38, 0.39, 0.36 and 0.45 eV above the site."], "agreement_between_methods": ["The adsorption energy spans 0.148 eV among these 4 methods, or 5% of their mean size.", "They agree on the sign of each energy that more than one of them gives."], "sites_and_saddles_in_r²SCAN+rVV10": {"lowest site": {"nearest_neighbours_A": "1 Ge at 2.76, 1 Ge at 2.88, 1 Ge at 2.93", "height_over_the_clean_slab's_outermost_atom_A": 0.87, "most_displaced_atom_of_the_slab": "Ge, by 0.52 Å", "adatom's_Bader_charge_e": 0.47, "adatom's_Hirshfeld_moment_muB": 0.0, "highest_filled_and_lowest_empty_level_at_the_sampled_k_points_from_the_vacuum_eV": {"r²SCAN+rVV10": [-4.71, -4.22], "HSE06+D3(BJ)": [-4.8, -3.99]}, "atoms_around_the_adatom_A": "Pb 0.00 0.00 0.00; Ge 2.48 0.00 -1.22; Ge -0.34 -2.62 -1.14; Ge 0.62 -0.87 -2.73; Ge -2.26 2.17 -2.49; Ge -0.90 0.65 -3.92; Ge -1.31 3.86 -0.87"}, "saddle of the hop in the easiest direction, whose barrier isn't given": {"energy_over_the_lowest_site_eV": 0.315, "nearest_neighbours_A": "1 Ge at 2.80, 1 Ge at 2.84, 1 Ge at 2.92", "height_over_the_clean_slab's_outermost_atom_A": 0.87, "most_displaced_atom_of_the_slab": "Ge, by 0.93 Å, with its neighbours 1 Ge at 2.44, 1 Ge at 2.46, 1 Ge at 2.50 Å", "adatom's_Bader_charge_e": 0.52, "adatom's_Hirshfeld_moment_muB": 0.0, "highest_filled_and_lowest_empty_level_at_the_sampled_k_points_from_the_vacuum_eV": {"HSE06+D3(BJ)": [-4.5, -4.26]}, "adatom's_rough_share_of_the_motion_along_the_path": 0.01, "atoms_around_the_adatom_A": "Pb 0.00 0.00 0.00; Ge -2.56 -0.01 -1.12; Ge 0.17 2.60 -1.13; Ge -0.73 0.81 -2.71; Ge 2.22 -2.16 -2.46; Ge 0.79 -0.71 -3.88; Ge 1.12 -3.83 -0.92; Ge 3.89 -1.04 -0.94"}, "saddle of the hop in another direction, whose barrier isn't given": {"energy_over_the_lowest_site_eV": 0.378, "nearest_neighbours_A": "1 Ge at 2.74, 1 Ge at 2.92", "height_over_the_clean_slab's_outermost_atom_A": 1.74, "most_displaced_atom_of_the_slab": "Ge, by 0.96 Å, with its neighbours 1 Ge at 2.42, 1 Ge at 2.43, 1 Ge at 2.49 Å", "adatom's_Bader_charge_e": 0.52, "adatom's_Hirshfeld_moment_muB": 0.0, "highest_filled_and_lowest_empty_level_at_the_sampled_k_points_from_the_vacuum_eV": {"r²SCAN+rVV10": [-4.39, -4.09], "HSE06+D3(BJ)": [-4.47, -3.89]}, "adatom's_rough_share_of_the_motion_along_the_path": 0.88, "atoms_around_the_adatom_A": "Pb 0.00 0.00 0.00; Ge 1.00 1.38 -2.15; Ge -1.63 -1.28 -2.06; Ge 0.08 -0.36 -3.60; Ge -0.85 3.21 -1.69; Ge -3.45 0.30 -2.66"}, "other site 1": {"energy_over_the_lowest_site_eV": 0.136, "nearest_neighbours_A": "1 Ge at 2.78, 1 Ge at 2.88, 1 Ge at 2.92", "height_over_the_clean_slab's_outermost_atom_A": 0.85, "most_displaced_atom_of_the_slab": "Ge, by 0.95 Å, with its neighbours 1 Ge at 2.45, 1 Ge at 2.46, 1 Ge at 2.48 Å", "adatom's_Bader_charge_e": 0.51, "adatom's_Hirshfeld_moment_muB": 0.0, "highest_filled_and_lowest_empty_level_at_the_sampled_k_points_from_the_vacuum_eV": {"r²SCAN+rVV10": [-4.7, -4.14]}, "atoms_around_the_adatom_A": "Pb 0.00 0.00 0.00; Ge 0.11 -2.55 -1.11; Ge 2.65 0.28 -1.11; Ge 0.89 -0.68 -2.69; Ge -2.10 2.28 -2.43; Ge -0.66 0.84 -3.85; Ge -3.78 1.20 -0.88; Ge -0.97 3.97 -0.93"}, "other site 2": {"energy_over_the_lowest_site_eV": 0.246, "nearest_neighbours_A": "1 Ge at 2.84, 1 Ge at 2.88, 1 Ge at 2.96, 1 Ge at 2.97", "height_over_the_clean_slab's_outermost_atom_A": 0.85, "most_displaced_atom_of_the_slab": "Ge, by 1.25 Å, with its neighbours 1 Ge at 2.48, 1 Ge at 2.50, 1 Ge at 2.53, 1 Pb at 2.96 Å", "adatom's_Bader_charge_e": 0.37, "adatom's_Hirshfeld_moment_muB": 0.0, "highest_filled_and_lowest_empty_level_at_the_sampled_k_points_from_the_vacuum_eV": {"r²SCAN+rVV10": [-4.68, -4.36]}, "atoms_around_the_adatom_A": "Pb 0.00 0.00 0.00; Ge -2.42 -0.56 -1.37; Ge 0.20 2.44 -1.51; Ge 1.66 -1.88 -1.57; Ge -0.71 0.49 -2.84; Ge 0.92 -1.02 -3.84"}}, "clean_surface": {"band_edges_on_a_Γ_centred_2x2_mesh_from_the_vacuum_eV": {"r²SCAN+rVV10": [-4.95, -4.65], "HSE06+D3(BJ)": [-5.05, -4.41]}, "the_same_at_the_k_points_of_the_adatom's_runs,_which_can_miss_the_edges": {"r²SCAN+rVV10": [-5.0, -4.58], "HSE06+D3(BJ)": [-5.1, -4.34]}}, "free_atom": {"moment_muB": {"r²SCAN+rVV10": 2.0, "rev-vdW-DF2": 2.0, "PBEsol": 2.0, "HSE06+D3(BJ)": 2.0}, "has_fractional_occupations_in": ["rev-vdW-DF2", "PBEsol"]}, "notes_on_the_results": {"doubts": ["The search in r²SCAN+rVV10 ended with a site or path that DFT hadn't converged and that might change a barrier.", "At the saddle of the hop in the easiest direction an atom far from the adatom has moved by 0.9 Å, so its energy probably depends on the cell's size.", "At the saddle of the hop in another direction an atom far from the adatom has moved by 0.9 Å, so its energy probably depends on the cell's size.", "At the other site 1 an atom far from the adatom has moved by 1.0 Å, so its energy probably depends on the cell's size.", "For the saddle of the hop in the easiest direction, the program warned in r²SCAN+rVV10 of cancelled moments."]}, "run_times": ["r²SCAN+rVV10 relaxation of a clean slab (72 atoms): 146 s on 16 vCPUs (AMD EPYC).", "search for sites and paths on the learned potential PET-MAD-S v1.6.0 (73 atoms): 1,823 s on 8 vCPUs (Intel Xeon).", "r²SCAN+rVV10 single points that steer the search in the DFT code, 100 runs (73 atoms): 12 to 38 s each on one H100.", "search for sites and paths on the learned potential PET-MAD-S v1.6.0, corrected to the DFT points so far, 17 runs (73 atoms): 2,130 to 10,533 s each on 16 vCPUs (AMD EPYC, Intel Xeon).", "r²SCAN+rVV10 points that settle a minimum, and its search for lower states, in the DFT code, 12 runs (73 atoms): 35 to 91 s each on one H100.", "r²SCAN+rVV10 points that settle a saddle, and its search for lower states, in the DFT code, 58 runs (73 atoms): 40 to 222 s each on one H100.", "r²SCAN+rVV10 single point of a clean slab, with the search for lower states, in the DFT code (72 atoms): 133 s on 16 vCPUs (AMD EPYC).", "r²SCAN+rVV10 states of a free atom in the DFT code (1 atoms): 174 s on 8 vCPUs (AMD EPYC).", "r²SCAN+rVV10 single point of a clean slab, for its band edges, in the DFT code (72 atoms): 8 s on one H100.", "r²SCAN+rVV10 single points for the adatom's vibrations in the DFT code, 2 runs (73 atoms): 16 to 21 s each on one H100.", "rev-vdW-DF2 relaxation of a clean slab, 2 runs (72 atoms): 37 to 147 s each on 16 vCPUs (AMD EPYC).", "rev-vdW-DF2 single point of a clean slab, with the search for lower states, in the DFT code (72 atoms): 95 s on 16 vCPUs (AMD EPYC).", "rev-vdW-DF2 states of a free atom in the DFT code (1 atoms): 73 s on 8 vCPUs (AMD EPYC).", "rev-vdW-DF2 points that settle a minimum, and its search for lower states, in the DFT code, 3 runs (73 atoms): 30 to 37 s each on one H100.", "rev-vdW-DF2 points that settle a saddle, and its search for lower states, in the DFT code, 4 runs (73 atoms): 40 to 57 s each on one H100.", "PBEsol relaxation of a clean slab, 2 runs (72 atoms): 24 to 127 s each on 16 vCPUs (AMD EPYC).", "PBEsol single point of a clean slab, with the search for lower states, in the DFT code (72 atoms): 81 s on 16 vCPUs (AMD EPYC).", "PBEsol states of a free atom in the DFT code (1 atoms): 90 s on 8 vCPUs (AMD EPYC).", "PBEsol points that settle a minimum, and its search for lower states, in the DFT code, 3 runs (73 atoms): 31 to 35 s each on one H100.", "PBEsol points that settle a saddle, and its search for lower states, in the DFT code, 4 runs (73 atoms): 42 to 135 s each on one H100.", "HSE06+D3(BJ) single point of a clean slab, with the search for lower states, in the DFT code (72 atoms): 41 s on one H200.", "HSE06+D3(BJ) states of a free atom in the DFT code (1 atoms): 177 s on 8 vCPUs (AMD EPYC).", "HSE06+D3(BJ) single point of a clean slab, for its band edges, in the DFT code (72 atoms): 12 s on one H200.", "HSE06+D3(BJ) single points, with the search for lower states, in the DFT code (73 atoms): 140 s on one H100."]}